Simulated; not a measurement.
{"formula": "CsRb2HgF6", "space_group": "P2_1/c", "property": "Bader charges", "method": {"name": "r²SCAN, with Bader's analysis of the density", "program": "our DFT code", "known_error": "In our tests on over 100 crystals, our DFT code's and VASP's mean charges of an element differed by 0.01 e in the median, and by about 0.3 e at most, in perchlorates, where our DFT code's match a calculation with all the electrons."}, "notes": ["Sites are numbered by element in the order of the structure's list, and are given only where an element's atoms differ by 0.05 e or more.", "A Bader charge is not an oxidation state: in a salt it's usually smaller, and in an alloy it also counts how the atoms share the space.", "Our own script averages the atoms' charges, and gives any maximum of the density on a bond between two like atoms of a non-metal or metalloid to those atoms.", "The values leave out spin–orbit coupling.", "The remaining notes are on the crystal's structure and ground state.", "r²SCAN can choose the wrong magnetic order, or give one to a crystal that really has none."], "caution": "The crystal's structure or ground state is in some doubt; see the notes after the results.", "structure": {"cell": {"a": 6.641, "b": 7.094, "c": 11.142, "beta": 124.04}, "sites": [["Cs", "2a", 0, 0, 0], ["Rb", "4e", 0.2141, 0.0458, 0.7375], ["Hg", "2d", 0.5, 0, 0.5], ["F", "4e", 0.2132, 0.1647, 0.4717], ["F", "4e", 0.2169, 0.7484, 0.3946], ["F", "4e", 0.4211, 0.0888, 0.2982]], "relaxed_in": "r²SCAN", "starting_structure": "a calculated one from the Alexandria database"}, "values": {"mean_charges_e": {"Cs": 0.93, "Rb": 0.91, "Hg": 1.59, "F": -0.72}, "charges_of_unlike_sites_e": {"F1": -0.67, "F2": -0.83, "F3": -0.67}, "mean_basin_volumes_Å3": {"Cs": 36.0, "Rb": 27.1, "Hg": 16.2, "F": 17.8}}, "ground_state": {"method": "r²SCAN", "program": "our DFT code", "energy_above_hull_meV_per_atom": 20, "magnetic_order": "antiferromagnetic", "kind_of_order_is_decided_in_this_method": false}, "notes_on_the_results": {"notes": ["The basins leave out 2% of the cell, where the density is under 0.001 electrons per bohr³.", "The remaining notes are on the crystal's structure and ground state.", "The magnetic order is undecided, since the lowest states are too close to rank with confidence.", "The gap depends on the order: in r²SCAN and on the same k-points, another state, with a net moment of 1.0 μB per formula unit, has a gap that is 0.13 eV narrower.", "The ground state's band edges weren't searched for again with spin–orbit coupling, so its gap with that may be too wide.", "In r²SCAN, a gap as narrow as this crystal's is often half the real one, or less."]}, "run_times": {"this_property": ["Our DFT code, r²SCAN single point with Bader charges (40 atoms, 48 k-points, spin-polarised): 87 s on 16 vCPUs (Intel Xeon)."]}}